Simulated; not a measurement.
{"formula": "C15H8BrNS2", "space_group": "P-1", "property": "orbital make-up of the electronic states", "method": {"name": "r²SCAN+rVV10, with Löwdin's projections of the states", "program": "our DFT code", "known_error": "In our tests on 61 crystals, our DFT code and VASP agreed within 0.05 eV on a centre and 1 point on a share nine times in ten, but another choice of orbitals often changes a share by 10 to 60% of itself, and typically moves a centre by 0.1 eV, or by 0.3 for an early metal's d and 0.7 for a metal's p."}, "notes": ["Our DFT code projects the states on free atoms' orbitals, made orthogonal by Löwdin's method, and our own script averages over energy, so counts and shares are approximate.", "A shell's centre is the mean energy of the middle 80% of its filled states, over all its element's atoms, and its marks are the means around their 10% and 90% points. Its count includes its share of the bonds, so a formally empty shell has one too.", "Energies are from the valence-band top, and states are counted down to −12 eV. A shell may have gaps between its marks, so its centre is a mean and needn't be a level. Weight in a distant band can pull a mark far out, and the centre too.", "The shares of the highest filled and the lowest empty state are means over any states that are degenerate with them. Those within 0.3 eV can differ, since a flatter band nearby can outweigh that state.", "The rest of the states lies in shells that aren't named, such as most elements' outer s, or in no orbital, as between the atoms.", "These states are calculated without spin–orbit coupling, which would split Br 4p.", "The remaining notes are on the crystal's structure and ground state.", "In a crystal of molecules, the gap in r²SCAN+rVV10 was typically 35 to 45% narrower than by G₀W₀ in our tests."], "caution": "Some of these results are doubtful; see the notes after them.", "values": {"filled_shells": {"C 2p": {"electrons_per_atom": 2.8, "centre_eV": -5.4, "lower_mark_eV": -10.0, "upper_mark_eV": -1.5}, "H 1s": {"electrons_per_atom": 0.7, "centre_eV": -6.45, "lower_mark_eV": -10.5, "upper_mark_eV": -3.8}, "N 2p": {"electrons_per_atom": 3.5, "centre_eV": -4.27, "lower_mark_eV": -9.3, "upper_mark_eV": -1.8}, "S 3p": {"electrons_per_atom": 3.8, "centre_eV": -4.21, "lower_mark_eV": -8.2, "upper_mark_eV": -1.2}, "Br 4p": {"electrons_per_atom": 5.0, "centre_eV": -3.12, "lower_mark_eV": -6.3, "upper_mark_eV": -1.7}}, "shares_within_0.3_eV_of_the_valence_band_top_percent": {"C 2p": 76, "S 3p": 17, "N 2p": 3, "Br 4p": 3, "the rest": 1}, "shares_within_0.3_eV_of_the_conduction_band_bottom_percent": {"C 2p": 64, "N 2p": 15, "S 3p": 13, "Br 4p": 1, "H 1s": 1, "the rest": 6}, "shares_of_the_highest_filled_state_percent": {"C 2p": 75, "S 3p": 19, "N 2p": 3, "Br 4p": 2, "the rest": 1}, "shares_of_the_lowest_empty_state_percent": {"C 2p": 62, "N 2p": 16, "S 3p": 14, "Br 4p": 1, "the rest": 7}}, "structure": {"cell": {"a": 6.865, "b": 6.936, "c": 13.515, "alpha": 88.35, "beta": 89.91, "gamma": 79.36}, "sites": [["C", "2i", 0.0044, 0.2562, 0.1798], ["C", "2i", 0.019, 0.2482, 0.5662], ["C", "2i", 0.0281, 0.7424, 0.004], ["C", "2i", 0.0551, 0.2366, 0.6671], ["C", "2i", 0.0893, 0.2217, 0.0862], ["C", "2i", 0.1041, 0.7196, 0.2677], ["C", "2i", 0.1056, 0.7196, 0.1619], ["C", "2i", 0.1205, 0.2253, 0.2646], ["C", "2i", 0.1746, 0.6971, 0.4707], ["C", "2i", 0.2936, 0.152, 0.0795], ["C", "2i", 0.2954, 0.6628, 0.1243], ["C", "2i", 0.2982, 0.6645, 0.306], ["C", "2i", 0.3227, 0.1573, 0.2555], ["C", "2i", 0.3349, 0.6539, 0.4073], ["C", "2i", 0.4109, 0.1187, 0.1638], ["H", "2i", 0.0549, 0.2553, 0.3366], ["H", "2i", 0.1419, 0.2142, 0.5152], ["H", "2i", 0.1534, 0.6891, 0.8128], ["H", "2i", 0.204, 0.1929, 0.6964], ["H", "2i", 0.2006, 0.6885, 0.5499], ["H", "2i", 0.3588, 0.1262, 0.007], ["H", "2i", 0.4311, 0.9357, 0.8417], ["H", "2i", 0.4849, 0.6144, 0.4359], ["N", "2i", 0.0423, 0.2365, 0.9063], ["S", "2i", 0.288, 0.6645, 0.9983], ["S", "2i", 0.478, 0.6139, 0.2132], ["Br", "2i", 0.4842, 0.1231, 0.3708]], "relaxed_in": "r²SCAN+rVV10", "starting_structure": "a measured one from the Crystallography Open Database"}, "ground_state": {"method": "r²SCAN+rVV10", "program": "our DFT code", "energy_above_hull_meV_per_atom": 254, "magnetic_order": "none"}, "notes_on_the_results": {"notes": ["What a shell has below the lowest energy that is counted, as in the 2s bands of N, O and F, is left out, so its count can be short. That limit may run through a band here, so the marks and centres of C 2p and H 1s may depend on it."]}, "run_times": {"this_property": ["Our DFT code, r²SCAN+rVV10 single point with density of states (54 atoms, 48 k-points, 288-point k-mesh for the density of states): 3.4 min on 16 vCPUs (Intel Xeon)."]}}